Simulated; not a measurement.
{"step": "CH2NH* → CH2* + NH*", "face": "RuAl(100)", "about": "Part of a network of reactions for the thermal atomic layer deposition of RuAl on itself. The slab was cut from the crystal at rev-vdW-DF2's lattice (a = 2.993 Å), and is 8.8 Å thick, with its lowest 57% of atoms held and Al outermost. In rev-vdW-DF2 it had the lowest surface energy of 8 endings of 5 low-index faces that aren't polar, each in its smallest cell, at chemical potentials midway between those of the film's equilibria with its two neighbouring solids. In rev-vdW-DF2's tests of this slab with Cl, CO and an adatom, a finer k-mesh than the energies' moved an energy of adsorption by up to 0.02 eV (0.9%), a wider cell (where the site was the same) by 0.02 eV (0.9%), and more held layers by 0.02 eV (1.2%), where the percentages are of those energies' mean size.", "method": "Plane-wave PAW DFT in our DFT code. rev-vdW-DF2 made the structures and vibrations, from starts that learned potentials proposed, and r²SCAN+rVV10, optB88-vdW and RPBE are single points on those structures. optB88-vdW is close kin to rev-vdW-DF2, so their agreement shows little, and RPBE has no dispersion, so it binds large fragments too weakly. A star marks what is adsorbed. Each fragment is alone in its cell on a clean face, where a film that grows is crowded and rough. Energies are electronic, with no zero-point energy unless they say so. The slab is Al48Ru36, with its lowest 48 atoms held, in a cell of 1.07 nm² by 25 Å, with a dipole correction. Its k-mesh is 2×2 shifted for structures and 3×3 for energies, which are extrapolated from a Gaussian smearing of 0.2 eV. Each energy had a search for lower electronic states. rev-vdW-DF2's also tested for a magnet, and the other methods have spin only where it found one. Wavenumbers are with the slab held still, so by the reduced mass the stretch of a bond to one of its atoms is too low, by up to about half where that atom is much the lighter. Reactants and products are each at their lowest found, and apart, from runs that aren't among those timed here. Free molecules and solids were relaxed in rev-vdW-DF2 too, in cells and meshes of their own, and each method has one cutoff for them and the slab. Atoms count as bonded within 1.22 times the sum of their covalent radii plus 0.1 Å, and hollows of different stacking aren't told apart.", "search": "The learned potential PET-MAD began 18 scans and 40 guesses with the bonds half made, and refined the lowest, which it also tried at 24 other places. Another learned potential climbed from 32 copies of the lowest tops. DFT tried 2 of the lowest paths, and a lower one may exist. Moves between sites and conformers are taken to be faster than the step. One calculator jumped between all these structures, which is the likely cause of any warning on its trajectory's energy.", "known_errors": ["Against 15 barriers of small molecules on Ru, Rh, Ir and NiAl, derived from measurements (three are those of functionals that match molecular beams, one of them RPBE), the mean absolute error was 0.41 eV (46% of the mean size) in rev-vdW-DF2, 0.50 (55%) in r²SCAN+rVV10, 0.35 (39%) in optB88-vdW and 0.16 (18%) in RPBE. On average rev-vdW-DF2 put the 7 from the gas 0.56 eV (77%) too low, the 5 splittings on the surface 0.29 eV (31%) too low and the 3 recombinations 0.28 eV (22%) too high. In rev-vdW-DF2, 29 differences between them of over 0.2 eV (0.87 on average) were 58% off, and 86% had the right sign. So rev-vdW-DF2 missed our pass mark (0.2 eV and 25%, with differences under 50% off and 85% right in sign). RPBE met it. Trends between faces are barely tested. No measured case had a halogen, a precursor or a large ligand, or was on Mo or a silicide.", "A random 162 steps were searched again on PET-MAD alone, about three times as hard and from another seed. In rev-vdW-DF2 its top was over 0.1 eV lower (about 14% of a typical barrier) in 24, and that much higher in 11. Only 10 of the lower ones were converged saddles that lead to the products, and those were at most 0.5 eV lower.", "As a test of the program alone, VASP made r²SCAN+rVV10 single points on the same structures for 1099 steps of smaller fragments without spin. Its barriers differed from our DFT code's by a mean 0.004 eV (0.6% of their mean size), and by at most 0.03."], "outcome": "The top is a saddle that was converged on DFT's forces, with a negative curvature along its mode. DFT relaxations from its two sides gave the structures before and after it. Those could stop at 0.05 eV/Å, so either may be a shelf and no true minimum.", "top_above_the_reactants_eV": {"rev-vdW-DF2": 1.42, "r²SCAN+rVV10": 1.52, "optB88-vdW": 1.34, "RPBE": 1.43, "range": "0.18 eV, 13% of their mean size (0.18 eV without RPBE)"}, "top_above_the_free_molecule_eV": {"rev-vdW-DF2": -0.33, "r²SCAN+rVV10": -0.17, "optB88-vdW": -0.48, "RPBE": 0.25, "range": "0.73 eV, 237% of their mean size (0.31 eV without RPBE)", "signs": "differ, but only by RPBE's"}, "reaction_energy_eV": {"rev-vdW-DF2": 0.17, "r²SCAN+rVV10": 0.21, "optB88-vdW": 0.1, "RPBE": 0.23, "range": "0.13 eV, 73% of their mean size (0.11 eV without RPBE)", "signs": "agree"}, "rates": {"about": "By transition-state theory, at kT/h over the highest in free energy of the top and the two sides, with no tunnelling, diffusion or count of equivalent paths. Where two fragments meet, a constant is per site, and is to be multiplied by both coverages. The adsorbate's atoms vibrate harmonically on a rigid slab, with imaginary modes and those under 50 cm⁻¹ raised to that, which understates the entropy of what is loosely bound.", "°C": [200, 300, 400], "forward": {"rev-vdW-DF2_zero_point_change_to_the_top_eV": -0.14, "rev-vdW-DF2_prefactor_over_the_top_at_300_°C_per_s": "3.0e+13", "log10_rate_constant_per_s": {"rev-vdW-DF2": [-0.2, 2.3, 4.0], "r²SCAN+rVV10": [-1.4, 1.3, 3.2], "optB88-vdW": [0.6, 3.0, 4.6], "RPBE": [-0.4, 2.1, 3.9], "range": [2.0, 1.7, 1.4], "range_without_RPBE": [2.0, 1.7, 1.4]}}, "backward": {"rev-vdW-DF2_zero_point_change_to_the_top_eV": -0.04, "rev-vdW-DF2_prefactor_over_the_top_at_300_°C_per_s": "1.7e+13", "log10_rate_constant_per_s": {"rev-vdW-DF2": [0.4, 2.7, 4.3], "r²SCAN+rVV10": [-0.4, 2.1, 3.8], "optB88-vdW": [0.5, 2.8, 4.4], "RPBE": [0.8, 3.1, 4.6], "range": [1.2, 1.0, 0.8], "range_without_RPBE": [0.9, 0.7, 0.6]}}, "from_the_gas": {"about": "Of an ideal gas that is trapped at every collision, and then either leaves or takes this step, on 15 sites a nm².", "collisions_per_site_and_s_at_10_Pa": [15000.0, 14000.0, 13000.0], "log10_chance_per_collision": {"rev-vdW-DF2": [-0.2, -0.6, -0.9], "r²SCAN+rVV10": [-1.5, -1.9, -2.0], "optB88-vdW": [0.0, -0.1, -0.2], "RPBE": [-6.0, -5.6, -5.2], "range": [6.0, 5.5, 5.0], "range_without_RPBE": [1.5, 1.8, 1.8]}}}, "in_rev-vdW-DF2": {"apart": {"CH2NH*": "C to 1 Al; N to 2 Al", "CH2*": "C to 2 Al", "NH*": "N to 2 Al"}, "along_the_path": {"before": {"eV_against_the_top_on_the_structures_mesh": -1.43, "parting_C1–N4_Å": 1.52, "bonded": "C to 1 Al; N to 2 Al"}, "top": {"eV_against_the_top_on_the_structures_mesh": 0.0, "parting_C1–N4_Å": 2.56, "bonded": "C to 1 Al; N to 2 Al"}, "after": {"eV_against_the_top_on_the_structures_mesh": -0.83, "parting_C1–N4_Å": 3.17, "bonded": "C to 2 Al; N to 2 Al and 1 Ru"}}, "at_the_top": {"bonds_to_the_slab_Å": {"C1–Al(s)": [1.96], "N4–Al(s)": [1.88, 1.91]}, "own_bonds_Å": {"C1–H2": 1.1, "C1–H3": 1.1, "N4–H5": 1.03}, "bader_charge_e": -2.11, "bader_charges_e": {"C1": -0.78, "H2": -0.0, "H3": -0.0, "N4": -1.64, "H5": 0.32}, "work_function_eV": {"clean": 3.36, "with_it": 3.62}, "largest_move_of_a_slab_atom_Å": 0.22, "wavenumbers_cm-1": "251i 118 140 411 437 484 501 516 559 729 818 1331 2952 3027 3316", "structure_Å": "C1 0.00 0.00 1.98; H2 -0.67 0.68 2.52; H3 0.30 -0.83 2.64; N4 -2.08 -1.37 1.42; H5 -2.40 -1.86 2.27; Al(s) 0.78 0.39 0.22; Al(s) -0.85 -2.00 0.15; Al(s) -3.20 -0.46 0.16"}}, "notes": ["No barrier was sought between the gas and its adsorbed state."], "run_times": ["a search for a fragment's poses with the learned potential PET-MAD (89 atoms): 139 s on 16 vCPUs (Intel Xeon).", "a search for a step's saddles with the learned potential PET-MAD (89 atoms): 456 s on 16 vCPUs (AMD EPYC).", "rev-vdW-DF2 search for a saddle and its ends in our DFT code, with the learned potential PET-MAD choosing the steps (89 atoms): 529 s on 16 vCPUs (AMD EPYC).", "rev-vdW-DF2 relaxation of a slab in our DFT code (84 atoms): 28 s on 16 vCPUs (AMD EPYC).", "rev-vdW-DF2 single point on a slab in our DFT code, with a search for lower electronic states, 3 runs (84 to 89 atoms): 19 to 247 s each on 16 vCPUs (AMD EPYC).", "r²SCAN+rVV10 single point on a slab in our DFT code, with a search for lower electronic states, 2 runs (84 to 89 atoms): 89 to 157 s each on 16 vCPUs (AMD EPYC).", "optB88-vdW single point on a slab in our DFT code, with a search for lower electronic states, 2 runs (84 to 89 atoms): 42 to 57 s each on 16 vCPUs (AMD EPYC).", "RPBE single point on a slab in our DFT code, with a search for lower electronic states, 2 runs (84 to 89 atoms): 21 to 34 s each on 16 vCPUs (AMD EPYC).", "searches for saddles and their ends with a learned potential, and not DFT (89 atoms): 24 s on one shared H100.", "rev-vdW-DF2 force constants of an adsorbate by finite differences in our DFT code (89 atoms): 443 s on 16 vCPUs (AMD EPYC)."]}